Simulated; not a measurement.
{"formula": "YAmO4", "space_group": "R-3m", "property": "relaxed structure and formation energy", "method": {"name": "r²SCAN", "program": "dft", "known_error": "On compounds of Pa to Cm in our tests, with or without rVV10, it missed over 50 measured formation enthalpies by 0.07 to 0.08 eV per atom and 147 volumes by 2.2% on average."}, "notes": ["DFT took every step of the relaxation. No distortion of lower symmetry was looked for, except any that an order of spins or orbitals brings, so the crystal may be unstable against one.", "The values with spin–orbit coupling rest on a further run, with no atom moved and the spins started along c. All the others leave it out. With Pa to Cm we haven't tested the coupling's effect on the formation energy against measurement, and it can differ much between functionals and between programs.", "The hull is built from a list of measured and predicted phases of these elements, in the same method. Most of those were relaxed by a learned potential and then loosely by DFT, which in a few left the potential's cell as it was.", "In our tests the cohesive energies of 22 transition metals missed by 0.4 eV per atom on average, and a compound carries its elements' errors in proportion.", "In our tests the cohesive energies of Th to Cm missed by up to 1 eV per atom.", "The density takes Am's mass number as 243.", "The states at the Fermi level are averaged over about 0.1 eV.", "A label such as O1 counts that element's sites, in the structure's order.", "Nearly all the compounds of Am from which the hull is built are copies of like elements' compounds, so a missing competing phase is likelier than usual.", "A partly filled 5f shell has several states in r²SCAN, and a calculation can end in one that is up to 0.1 eV per atom above the lowest, with another gap and another ranking of the magnetic orders. In our tests against measurement, r²SCAN bound trivalent americium too weakly, by about 0.8 eV for each Am atom, and tetravalent by 0.4. So it can make americium divalent where it really isn't.", "The moments on americium are the spins alone, without the orbital moment, which opposes the spin and is usually as large or larger. The real moments on americium, and their order, may be quite different, or they may vanish.", "Americium has no stable isotope, so this crystal is radioactive.", "r²SCAN can give a metal moments that are too large, or that the real one lacks, and can choose the wrong order."], "values": {"formation_energy_eV_per_atom": -3.187, "energy_above_hull_meV_per_atom": 0, "cohesive_energy_eV_per_atom": 6.15, "band_gap_eV": 0.0, "states_at_fermi_level_per_eV_per_atom": 0.28, "unenhanced_sommerfeld_coefficient_mJ_per_K2_per_mol_of_atoms": 0.67, "density_g_per_cm3": 8.67, "volume_Å3_per_atom": 12.64, "magnetic_order": "ferromagnetic", "kind_of_order_is_decided_in_this_method": true, "net_moment_μB_per_formula_unit": 4.0, "formation_energy_with_spin_orbit_eV_per_atom": -3.279, "band_gap_with_spin_orbit_eV": 0.0, "states_at_fermi_level_with_spin_orbit_per_eV_per_atom": 0.31, "dimensions_of_bonding": 3, "is_polar": false, "nearest_neighbours_Å": {"Am–O": 2.15, "Y–O": 2.36}, "neighbours": {"Y": "8 O (6 at 2.36 and 2 at 2.38 Å) [YO₈ cube]", "Am": "8 O (2 at 2.15 and 6 at 2.29 Å) [AmO₈ cube]", "O1": "3 Am at 2.29 Å and 1 Y at 2.38 Å", "O2": "1 Am at 2.15 Å and 3 Y at 2.36 Å"}, "shortest_distances_of_other_pairs_Å": {"Y–Am": 3.73, "Y–Y": 3.81, "Am–Am": 3.81}, "lowest_mixture_of_other_formulas": [{"formula": "YAm2O6", "space_group": "Immm", "share_of_atoms": 0.562, "formation_energy_eV_per_atom": -3.158, "structure_is_by_analogy": true}, {"formula": "Y5Am2O12", "space_group": "P1", "share_of_atoms": 0.396, "formation_energy_eV_per_atom": -3.551, "structure_is_by_analogy": true}, {"formula": "O2", "space_group": "C2/m", "share_of_atoms": 0.042, "formation_energy_eV_per_atom": -0.028, "structure_is_from": "the Materials Project"}], "energy_above_that_mixture_meV_per_atom": -4}, "structure": {"cell": {"a": 3.81, "c": 18.098}, "sites": [["Y", "3a", 0, 0, 0], ["Am", "3b", 0, 0, 0.5], ["O", "6c", 0, 0, 0.1315], ["O", "6c", 0, 0, 0.3812]], "relaxed_in": "r²SCAN", "before_relaxation": {"source": "a guess, made by putting other elements into another crystal's structure, with its cell estimated from like compounds, by learned potentials and a fit to DFT's volumes", "space_group": "R-3m", "cell": {"a": 3.823, "c": 17.889}, "sites": [["Y", "3a", 0, 0, 0], ["Am", "3b", 0, 0, 0.5], ["O", "6c", 0, 0, 0.1317], ["O", "6c", 0, 0, 0.381]]}}, "notes_on_the_results": {"notes": ["Through its 8 O, Y shares edges with 6 Y and 6 Am. Through its 8 O, Am shares edges with 6 Y and 6 Am.", "The formation energy is relative to hcp Y (ferromagnetic in r²SCAN, unlike the real metal; the moments lower that metal by about 40 meV per Y atom), distorted double hcp Am (antiferromagnetic in r²SCAN, unlike the real metal) and O₂ molecules.", "Another structure of this formula, one built by analogy with a form of YUO₄, in space group I4_1/amd, lies 19 meV per atom above the crystal.", "The relaxed crystal is itself among the listed phases, one built by analogy with a form of YPuO₄.", "Its electrons could fill whole bands, but these overlap the next by at least 1.07 eV. r²SCAN puts the filled 5f levels of americium too high and the empty ones too low, which can close a gap, and then makes its magnetic order unreliable. Such salts are usually insulators, so the real crystal may well have a gap."]}, "run_times": {"relaxation_and_ground_state": ["r²SCAN single point, 7 runs (spin-polarised): from 12 s (6 atoms, 108 k-points) to 65 s (6 atoms, 1,350 k-points) on 4 vCPUs (Intel Xeon), summing to 4.3 min.", "r²SCAN single point, 3 runs (spin-polarised): from 5 s (12 atoms, 675 k-points) to 15 s (24 atoms, 64 k-points, light settings) on 16 vCPUs, summing to 30 s.", "r²SCAN relaxation (6 atoms, 500 k-points, spin-polarised, 6 steps): 31 s on 16 vCPUs (Intel Xeon).", "r²SCAN single point with band energies (6 atoms, 1,350 k-points, bands at 300 k-points, spin-polarised): 9 s on 16 vCPUs (AMD EPYC).", "r²SCAN single point with band energies, 2 runs (6 atoms, 1,350 k-points, spin-polarised): 57 s (bands at 28 k-points) and 58 s (bands at 22 k-points) on 4 vCPUs (Intel Xeon).", "r²SCAN single point with density of states (6 atoms, 256 k-points, 2,048-point k-mesh for the density of states, spin-polarised): 27 s on 4 vCPUs (Intel Xeon).", "r²SCAN+SOC single point with density of states (6 atoms, 256 k-points, 2,048-point k-mesh for the density of states): 22 s on 16 vCPUs (AMD EPYC).", "Together these used 51 vCPU-minutes."]}}